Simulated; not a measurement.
{"formula": "Ag2Zr(SeO3)2F2", "space_group": "Cmce", "property": "point defect", "of": {"defect": "O vacancy", "site": ["O", "16g", 0.183, 0.0741, 0.491]}, "method": {"name": "r²SCAN supercell at one k-point, searched from several starting structures in PBEsol, corrected for its size, and set against HSE06's band edges", "program": "VASP 6.6.1, with our DFT code for the band edges and the permittivity, and pydefect 0.10.1 for the correction", "known_error": "Seven anion vacancies' levels were 0.6 eV from measured ones on average; formation energies were 0.5 eV off for Schottky and Frenkel pairs, nearly all in halides, and a like calculation of neutral oxygen vacancies was 0.8 eV off."}, "notes": ["The remaining notes are on the crystal's structure and ground state.", "r²SCAN puts Cu's and Ag's filled d levels too high, so such a compound's gap is typically 0.8 to 1.5 eV too narrow, and can close."], "caution": "Some of these results are doubtful; see the notes after them.", "values": {"host_band_gap_eV": 3.75, "stable_charges": [2, 1, 0], "further_charges_may_be_stable": true, "transition_levels": [{"charges": "+2/+1", "above_valence_band_eV": 0.8, "below_conduction_band_eV": 2.95}, {"charges": "+1/0", "above_valence_band_eV": 1.68, "below_conduction_band_eV": 2.08}], "formation_energy_with_fermi_level_at_valence_band_top_eV": {"+2": -0.32, "+1": 0.48, "0": 2.16}, "formation_energy_with_fermi_level_in_mid_gap_eV": 2.16, "growth_for_these_energies": {"chemical_potentials_from_elements_at_0_K_eV": {"O": -1.06}, "in_equilibrium_with": ["solid ZrF₄ from the Materials Project", "solid Zr(SeO₃)₂ (structure by analogy)", "solid Ag₂Se from the Materials Project"]}, "unpaired_electrons": {"+2": 0, "+1": 1, "0": 0}, "capture_of_a_carrier": {"charge_before": 1, "captures": "electron", "zero_phonon_line_eV": 2.08, "relaxation_energy_eV": 0.89, "mean_phonon_energy_meV": 51, "huang_rhys_factor": null, "classical_barrier_to_nonradiative_capture_eV": 0.4, "emission_peak_if_radiative_eV": 1.19, "emission_width_at_300_K_eV": 0.58}}, "structure": {"cell": {"a": 7.404, "b": 31.432, "c": 6.29}, "sites": [["Ag", "8d", 0.2204, 0, 0], ["Ag", "8e", 0.25, 0.2328, 0.25], ["Zr", "8e", 0.25, 0.1193, 0.25], ["Se", "8f", 0, 0.0756, 0.6623], ["Se", "8f", 0, 0.182, 0.8721], ["O", "8f", 0, 0.0243, 0.7364], ["O", "8f", 0, 0.2353, 0.9161], ["O", "16g", 0.183, 0.0741, 0.491], ["O", "16g", 0.1823, 0.1685, 0.0259], ["F", "8f", 0, 0.0933, 0.1215], ["F", "8f", 0, 0.1453, 0.3869]], "relaxed_in": "r²SCAN", "starting_structure": "a measured one from the Crystallography Open Database"}, "ground_state": {"method": "r²SCAN", "program": "our DFT code", "energy_above_hull_meV_per_atom": 0, "magnetic_order": "none"}, "notes_on_the_results": {"notes": ["Charges from +2 to 0 were calculated, in a supercell of 104 atoms whose images lie 9.7 Å apart. There, at one mean-value k-point, away from Γ, VASP relaxed ten defect structures with PBEsol, and then, with r²SCAN, the best at each charge that the defect held. A relaxation stops, often at its first step in the second functional, once it is predicted to gain under 4 meV more in the first or 8 meV in the second, and that gain is counted. One that runs out of steps may have up to 50 meV left. The size correction (after Kumagai and Oba) uses a static permittivity of 8.8 to 10.7 by axis. Of three sites it is on the one that is lowest at a charge of +2, by 0.04 and 0.16 eV in PBEsol. Its other charges were started only there, and on another site its levels may differ. Of the four sites that O has, only three were calculated.", "Aligned by the mean electrostatic potential, HSE06's valence-band top lies 0.83 eV below r²SCAN's, and its conduction-band bottom 0.44 eV above r²SCAN's, whose gap is 2.48 eV with the supercell's settings. Unless it is said below, a deep level stays put while those edges move, so its depth changes by that edge's shift.", "At a charge of +2, one F atom nearby moves 2.0 Å, into the empty site, and then has 1 Zr at 2.03 Å. At a charge of +1, with one unpaired electron and 62% of the atoms' spin on one Se and one O, one F atom nearby moves 1.1 Å towards the site, and then has 1 Zr at 2.00 Å. At a charge of 0, its nearest Se (at first 1.73 Å away) moves about 0.3 Å inwards.", "By these energies the crystal can't form from F₂ and O₂ at 1000 K and 1 bar (−1.09 eV for F and −1.10 eV for O), so the growth that needs the least of those gases is taken, whether or not it is the best.", "At a charge of +1 the defect can capture an electron from the conduction-band bottom, which frees 2.08 eV. The atoms then move, by 10.5 amu^½ Å in mass-weighted distance, and give 0.89 eV to phonons, so the emission peaks at 1.19 eV. Of that relaxation, 0.24 eV is the correction for the cell's size, mostly for the ions' polarisation beyond it. The motion and its forces are only those within the cell. By the forces that set off that motion, the phonons' mean energy is 51 meV, and so the Huang–Rhys factor is 17. That makes the band 0.50 eV wide at half its height in the cold, and 0.58 eV at 300 K. The two states' parabolas cross 0.40 eV up, which is the classical barrier to capture without light. Any error in HSE06's gap passes into these energies. Stiff modes rule the phonons' mean energy, and far softer ones the atoms' motion, so that Huang–Rhys factor can't be trusted. The electron is taken from its band's edge, though by this method it first traps itself in this crystal, by perhaps 0.20 eV, which would lower the zero-phonon line by as much. In our tests in GaN, this method's emission peaks were 0.15 to 0.9 eV too low.", "No run was made at a negative charge, since the search stops where PBEsol shows no level of the defect's own for more electrons, so such a state isn't ruled out.", "With the Fermi level less than 0.16 eV above the valence-band top its energy is below zero, so it would form until it had pushed the Fermi level back.", "The level (+2/+1) lies inside r²SCAN's own valence band, and would leave the gap if it moved with that edge to HSE06's. Only the nearest neighbours are listed, so longer bonds may be left out. HSE06 often makes so wide a gap too narrow, by a few tenths of an eV or, in the widest, by over 2 eV, so levels may lie further from one edge or both than is given, and one just inside the true gap may be missed. The edges' error also passes into the formation energies of charged states, and of those with a shallow or localised carrier."]}, "run_times": {"this_property": ["Our DFT code, r²SCAN single point (52 atoms, 12 k-points): 22 s on 4 vCPUs (AMD EPYC).", "Our DFT code, HSE06 single point (52 atoms, 12 k-points): 2.9 min on 32 vCPUs (AMD EPYC).", "Our DFT code, r²SCAN single point with band energies (52 atoms, 32 k-points, bands at 4 k-points): 14 s on 16 vCPUs (AMD EPYC).", "Our DFT code, r²SCAN DFPT Γ-point phonons, permittivity and Born charges with their ground state (52 atoms, 32 k-points, further k-points of its own for the field's response): 7.3 min on 16 vCPUs (AMD EPYC).", "pydefect, finite-size charge corrections, 9 runs: 2 to 3 s each on 4 vCPUs (AMD EPYC), summing to 21 s.", "Its runs, timed or not, include those on the perfect crystal, and any on an element, but not those behind its hull of competing phases."]}}